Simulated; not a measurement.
{"formula": "Ce3Al4Si6", "space_group": "P-3m1", "property": "plasma frequency and Fermi velocity", "method": {"name": "r²SCAN", "program": "The DFT code and BoltzTraP2 26.3.1", "known_error": "In our tests on 28 metals, its plasma frequencies missed the measured ones by 13% in the median and were mostly too high, most of all in the magnets Fe and FeSn, at 1.7 and 2.6 times the measured."}, "notes": ["BoltzTraP2 interpolated the bands from 1744 irreducible k-points. The sums over the Fermi surface are at 300 K, without spin–orbit coupling. The plasma frequency is Drude's, unscreened. All electrons are taken to have one mean free path λ, which isn't calculated. Correlations that make electrons heavier are left out.", "These are the figures of the magnetic order that is given, and can change much with that order.", "Where Ce's 4f states lie at the Fermi level, their correlation can make the real velocity and plasma frequency far lower.", "The remaining notes are on the crystal's structure and ground state.", "r²SCAN leaves the 4f electron of trivalent Ce at the Fermi level, which can make an insulator a metal. A partly filled 4f shell has several states in r²SCAN, and a calculation can end in one that is up to 0.1 eV per atom above the lowest.", "r²SCAN can give a metal moments that are too large, or that the real one lacks, and can choose the wrong order."], "caution": "The crystal's structure or ground state is in some doubt; see the notes after the results.", "values": {"plasma_frequency_eV": 3.17, "rms_fermi_velocity_1e5_m_per_s": 4.49, "resistivity_times_mean_free_path_1e-16_ohm_m2": 24.8, "lowest_plasma_frequency_eV": 1.07, "highest_plasma_frequency_eV": 3.8, "resistivity_times_mean_free_path_along_best_axis_1e-16_ohm_m2": 17.7, "resistivity_times_mean_free_path_along_worst_axis_1e-16_ohm_m2": 130, "spin_polarisation_of_current_percent": -36}, "structure": {"cell": {"a": 4.167, "c": 18.148}, "sites": [["Ce", "1a", 0, 0, 0], ["Ce", "2c", 0, 0, 0.3888], ["Al", "2d", "1/3", "2/3", 0.1413], ["Al", "2d", "1/3", "2/3", 0.7557], ["Si", "2d", "1/3", "2/3", 0.2813], ["Si", "2d", "1/3", "2/3", 0.5038], ["Si", "2d", "1/3", "2/3", 0.8964]], "relaxed_in": "r²SCAN", "starting_structure": "a calculated one from the Materials Project"}, "ground_state": {"method": "r²SCAN", "program": "dft", "energy_above_hull_meV_per_atom": 0, "magnetic_order": "ferromagnetic", "kind_of_order_is_decided_in_this_method": false}, "notes_on_the_results": {"notes": ["The plasma frequency is 3.80 eV in the ab plane and 1.07 along c, with a root mean square of 3.17.", "The resistivity times λ is 17.7 × 10⁻¹⁶ Ω m² in the ab plane and 130 along c, with a harmonic mean of 24.8.", "The mean plasma frequency is 1.79 eV for the majority spin and 2.61 eV for the minority spin, which add in squares. In these sums the two spins have 0.24 and 0.16 states per eV and atom, with root-mean-square velocities of 3.26 and 5.92 × 10⁵ m/s. With one relaxation time, the current's spin polarisation is 36%, in favour of the minority spin.", "The remaining notes are on the crystal's structure and ground state.", "The magnetic order is undecided, since the lowest states are too close to rank with confidence.", "A distortion to a lower symmetry shifts atoms by up to 0.01 Å, which is averaged out in the structure that is given."]}, "run_times": {"this_property": ["r²SCAN single point with band energies, 9 runs (13 atoms, 384 k-points, spin-polarised): from 5.7 min (bands at 209 k-points) to 11 min (bands at 581 k-points) on 16 vCPUs, summing to 64 min.", "BoltzTraP2, band interpolation and Boltzmann transport, 4 runs (13 atoms): from 8 s (16 bands, 82 irreducible k-points) to 21 s (16 bands, 1,744 irreducible k-points) on 4 vCPUs (Intel Xeon), summing to 47 s.", "Together these used 17 vCPU-hours."]}}